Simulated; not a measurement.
{"formula": "BaCu4Zn9", "space_group": "I4/mcm", "property": "electric field gradients and quadrupole couplings", "method": {"name": "r²SCAN", "program": "dft", "known_error": "In our tests on 74 crystals, 83 quadrupole couplings of various elements lay typically 10% from the measured ones, and within 25% four times in five, though small ones can be far off."}, "notes": ["The gradients are for atoms at rest. Vzz is the tensor's principal value of largest size. A coupling is the size of eQVzz/h, for the isotope's tabulated quadrupole moment Q (Stone, IAEA, INDC(NDS)-0833, 2021). A site's number counts its element's sites in the structure's order."], "caution": "Some of these results are doubtful; see the notes after them.", "structure": {"cell": {"a": 8.524, "c": 11.912}, "sites": [["Ba", "4a", 0, 0, 0.25], ["Cu", "16l", 0.1761, 0.6761, 0.1105], ["Zn", "4d", 0, 0.5, 0], ["Zn", "16k", 0.0661, 0.2029, 0], ["Zn", "16l", 0.1231, 0.6231, 0.3156]], "relaxed_in": "r²SCAN", "starting_structure": "a calculated one from the Alexandria database"}, "values": {"sites": {"Ba": {"Vzz_1e21_V_per_m2": null}, "Cu": {"Vzz_1e21_V_per_m2": -1.37, "asymmetry": 0.76, "Vzz_axis": "at 89° to its shortest bond (to Zn)", "isotope": "63Cu", "quadrupole_coupling_size_MHz": 7.3, "highest_NQR_line_MHz": 3.99}, "Zn1": {"Vzz_1e21_V_per_m2": -3.34, "asymmetry": 0.09, "isotope": "67Zn", "quadrupole_coupling_size_MHz": 9.86, "highest_NQR_line_MHz": 2.95}, "Zn2": {"Vzz_1e21_V_per_m2": -4.32, "asymmetry": 0.15, "isotope": "67Zn", "quadrupole_coupling_size_MHz": 12.7, "highest_NQR_line_MHz": 3.81}, "Zn3": {"Vzz_1e21_V_per_m2": -2.98, "asymmetry": 0.06, "isotope": "67Zn", "quadrupole_coupling_size_MHz": 8.79, "highest_NQR_line_MHz": 2.63}}}, "ground_state": {"method": "r²SCAN", "program": "dft", "energy_above_hull_meV_per_atom": 0, "magnetic_order": "none"}, "notes_on_the_results": {"notes": ["In 10²¹ V/m², Vzz comes out as +1.17 (asymmetry 0.00) at Ba. That isn't given as a value, since it changes much with the k-points.", "At Cu, a coarser mesh of k-points changes the gradient by 9%.", "By Löwdin's projections, Cu's d orbitals hold 9.81 electrons, and dxy + dx²−y² − (dxz + dyz)/2 − dz² is +0.01, with z along the axis of Vzz. These counts move charge from anions to cations, so they compare only between sites with like neighbours, and to about 0.03 electron. A positive imbalance makes Vzz more positive, but uneven p orbitals, which aren't counted, often outweigh it.", "At Zn1, Zn2 and Zn3, a coarser mesh of k-points may change the gradient by up to a quarter, or by 0.04 × 10²¹ V/m² where it is small."]}, "run_times": {"this_property": ["r²SCAN single point with electric field gradients, 2 runs (28 atoms): 25 s (5×5×5 k-mesh) and 57 s (6×6×6 k-mesh) on 16 vCPUs (Intel Xeon).", "r²SCAN single point (28 atoms, 192 k-points): 55 s on 16 vCPUs (Intel Xeon).", "Together these used 37 vCPU-minutes."]}}